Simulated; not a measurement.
{"material": "amorphous Ta₈₀Ni₂₀", "nominal_atomic_percent": {"Ni": 20.0, "Ta": 80.0}, "how_its_cells_were_made": "The learned potential PET-MAD-S 1.6 cooled 6 melts of about 100 atoms (starting temperature 2600 to 2800 K) at 21 to 63 K/ps, with its pressure corrected to DFT's, to 45% of their starting temperature, and then to 300 K in a few ps. VASP, in r²SCAN at one k-point, without spin, then relaxed each glass's atoms and volume at 0 K. So fast a quench leaves more disorder than a real glass has, and the composition may really crystallise or unmix.", "cell": "Number 1 of 6. One cell's values scatter about the glass's.", "atoms_in_the_cell": {"Ni": 20, "Ta": 80}, "structure": {"method": "A learned potential's quench, relaxed in r²SCAN by VASP.", "cubic_cell_side_angstrom": 11.923, "positions_angstrom": {"Ni": [[8.52, 0.19, 9.77], [7.43, 9.8, 5.55], [1.7, 10.1, 10.05], [0.43, 5.98, 10.13], [4.12, 11.73, 3.85], [8.18, 3.51, 1.98], [0.0, 8.46, 10.66], [8.19, 1.54, 0.39], [11.32, 1.22, 3.81], [7.19, 10.01, 10.13], [3.39, 9.79, 2.31], [9.55, 2.16, 5.26], [3.48, 4.42, 4.27], [8.33, 11.15, 7.67], [10.78, 7.19, 8.67], [2.37, 0.46, 5.47], [3.39, 5.54, 8.06], [5.09, 8.28, 5.87], [3.99, 1.97, 2.55], [10.29, 2.52, 1.35]], "Ta": [[6.62, 0.19, 4.96], [7.87, 4.84, 7.41], [1.84, 11.13, 7.63], [9.9, 8.9, 4.32], [4.47, 10.96, 6.47], [1.62, 0.88, 10.51], [0.96, 5.07, 4.85], [0.63, 9.12, 2.76], [10.68, 11.2, 2.63], [10.85, 3.85, 6.46], [10.57, 1.23, 10.75], [10.08, 8.71, 1.31], [2.71, 9.53, 4.85], [6.11, 0.68, 8.04], [3.54, 0.01, 0.54], [9.71, 9.55, 10.06], [6.01, 0.3, 2.13], [11.15, 11.45, 8.45], [1.76, 2.42, 3.78], [8.86, 11.14, 0.39], [7.33, 2.66, 9.65], [9.9, 6.58, 10.91], [9.4, 11.6, 5.44], [2.46, 6.97, 2.95], [7.78, 8.11, 11.85], [7.29, 2.55, 6.1], [6.83, 5.44, 1.32], [4.47, 1.91, 5.52], [7.24, 5.43, 10.37], [5.44, 9.4, 3.64], [9.46, 1.76, 7.96], [0.56, 7.82, 5.44], [2.31, 3.54, 6.59], [5.68, 9.92, 0.61], [3.14, 1.36, 8.01], [0.3, 2.48, 8.6], [5.43, 6.38, 3.77], [1.69, 11.64, 3.01], [2.46, 5.77, 0.13], [10.68, 3.6, 3.56], [6.37, 9.45, 7.89], [0.9, 4.47, 2.07], [5.49, 4.81, 5.85], [4.88, 7.4, 1.2], [11.14, 6.59, 3.38], [7.76, 7.56, 2.83], [0.45, 1.41, 1.21], [0.27, 7.05, 0.73], [9.75, 5.5, 1.5], [0.03, 1.28, 6.18], [0.79, 5.71, 7.71], [5.1, 3.49, 8.1], [4.46, 1.88, 10.31], [3.51, 8.68, 7.85], [2.78, 2.86, 0.46], [0.59, 8.81, 8.12], [10.07, 6.4, 6.26], [9.74, 9.16, 7.1], [0.08, 10.58, 5.37], [9.07, 3.73, 11.48], [8.52, 1.36, 3.03], [4.15, 4.69, 1.96], [4.14, 10.9, 9.66], [0.11, 3.8, 11.31], [7.97, 10.39, 2.91], [8.19, 4.99, 4.26], [10.1, 4.47, 9.01], [4.69, 4.84, 10.85], [2.62, 7.19, 9.85], [0.1, 10.63, 0.08], [5.58, 6.56, 8.16], [8.21, 7.4, 8.71], [6.06, 3.14, 3.49], [3.12, 6.57, 5.84], [5.34, 8.07, 10.36], [7.41, 7.34, 5.9], [2.65, 8.93, 0.24], [5.93, 2.77, 0.58], [6.39, 0.2, 11.1], [2.43, 3.82, 9.63]]}}, "density": {"method": "The volume that VASP's r²SCAN gave after the learned potential's quench.", "known_error": "Against 31 measured amorphous metals it was 3% high on average, and its root-mean-square error in a change was 9%.", "g_per_cm3": 15.3}, "resistivity": {"method": "Calculated by the Kubo–Greenwood formula, in r²SCAN without spin, by our plane-wave PAW DFT code, at 500 eV on a shifted 3×3×3 mesh. The formula's delta function is broadened to a half-width of 0.1 eV at 1/e of its height. The conductivity is averaged over the axes. The structure is VASP's relaxed one, with no thermal motion, so the temperature enters only by the Fermi function. Spin–orbit coupling, localisation beyond the cell, and a real sample's impurities, voids and surfaces are left out.", "known_error": "It narrowly missed our bar on 93 measured amorphous metals with under 40% of Mn, Fe and Co. It was about 10% low on average, and the root-mean-square error of the logarithm was 26% (32% among films), against 53% for one constant. By a split made afterwards, the 71 that are based on transition metals give 21% against 28%, with 83% of clearly different pairs in the right order, where our bar is 85%. All ten that measure over 300 µΩ cm came out at 0.4 to 0.7 of that. Only one of the 93 held nitrogen, and none was a boride or phosphide of an early transition metal.", "at_300_k_microohm_cm": 153.0, "at_other_broadenings_microohm_cm": {"0.05 eV": 162.0, "0.2 eV": 154.0, "0.4 eV": 148.0}, "notes_on_the_results": {"cautions": ["Among the checked alloys that were calculated at 100 to 200 µΩ cm, one constant did as well as this method (22%), so a small difference from another such alloy may not be real."]}}, "density_of_states": {"method": "Our sums over the same levels, in r²SCAN without spin, by our plane-wave PAW DFT code, each broadened by exp(−x²/s²) with s = 0.15 eV, and counting both spins.", "known_error": "It wasn't checked against measurements. A measured Sommerfeld coefficient is larger than the bare one, by the electrons' coupling to vibrations and spins.", "at_the_fermi_level_per_ev_and_atom": 0.83}, "run_times": ["r²SCAN ground state and Kubo–Greenwood sums in our DFT code (100 atoms): 401 s on 16 vCPUs (AMD EPYC)."]}